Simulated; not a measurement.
{"formula": "HfMo2Ga2", "space_group": "P4/mbm", "property": "orbital make-up of the electronic states", "method": {"name": "r²SCAN, with Löwdin's projections of the states", "program": "our DFT code", "known_error": "In our tests on 61 crystals, our DFT code and VASP agreed within 0.05 eV on a centre and 1 point on a share nine times in ten, but another choice of orbitals often changes a share by 10 to 60% of itself, and typically moves a centre by 0.1 eV, or by 0.3 for an early metal's d and 0.7 for a metal's p."}, "notes": ["Our DFT code projects the states on free atoms' orbitals, made orthogonal by Löwdin's method, and our own script averages over energy, so counts and shares are approximate.", "A shell's centre is the mean energy of the middle 80% of its filled states, over all its element's atoms, and its marks are the means around their 10% and 90% points. Its count includes its share of the bonds, so a formally empty shell has one too.", "Energies are from the Fermi level, and states are counted down to −17 eV. A shell may have gaps between its marks, so its centre is a mean and needn't be a level. Weight in a distant band can pull a mark far out, and the centre too.", "Densities of states are of both spins, and are converged to about 5%, except beside narrow peaks and in dips. Those at the Fermi level are averaged over about 0.1 eV, so beside a steep edge they take in its tail.", "The rest of the states lies in shells that aren't named, such as most elements' outer s, or in no orbital, as between the atoms. Most metals' empty p shells aren't projected on, so their neighbours' counts and shares take in part of that weight.", "These states are calculated without spin–orbit coupling, which would split Hf 5d."], "values": {"filled_shells": {"Hf 5d": {"electrons_per_atom": 2.9, "centre_eV": -2.41, "lower_mark_eV": -5.9, "upper_mark_eV": -0.9}, "Mo 4d": {"electrons_per_atom": 5.4, "centre_eV": -2.27, "lower_mark_eV": -5.1, "upper_mark_eV": -0.8}, "Ga 4s": {"electrons_per_atom": 1.0, "centre_eV": -7.64, "lower_mark_eV": -9.6, "upper_mark_eV": -4.3}, "Ga 4p": {"electrons_per_atom": 2.2, "centre_eV": -3.51, "lower_mark_eV": -7.1, "upper_mark_eV": -1.8}}, "states_at_the_fermi_level_per_eV_per_atom": 0.37, "mean_states_per_eV_per_atom_in_ranges_from_the_fermi_level": {"−1.5 to 0 eV": 0.54, "−0.3 to 0 eV": 0.31, "0 to 0.3 eV": 0.35, "0 to 1.5 eV": 0.54}, "shares_at_the_fermi_level_percent": {"Mo 4d": 74, "Hf 5d": 20, "Ga 4p": 4, "the rest": 2}, "states_at_the_fermi_level_per_eV_per_atom_of_its_element": {"Hf 5d": 0.36, "Mo 4d": 0.67, "Ga 4s": 0.003, "Ga 4p": 0.036}}, "structure": {"cell": {"a": 6.878, "c": 3.419}, "sites": [["Hf", "2a", 0, 0, 0], ["Mo", "4h", 0.1741, 0.6741, 0.5], ["Ga", "4g", 0.375, 0.875, 0]], "relaxed_in": "r²SCAN", "starting_structure": "a calculated one from the Alexandria database"}, "ground_state": {"method": "r²SCAN", "program": "our DFT code", "energy_above_hull_meV_per_atom": 90, "magnetic_order": "none"}, "notes_on_the_results": {"notes": ["Within 1.5 eV of the Fermi level the density of states, per eV and atom and averaged over about 0.1 eV, is highest (0.92) at −1.20 eV. Within 1.5 eV of the Fermi level it is lowest (0.24) at −0.35 eV."]}, "run_times": {"this_property": ["Our DFT code, r²SCAN single point with density of states (10 atoms, 250 k-points, 1,900-point k-mesh for the density of states): 38 s on 16 vCPUs (Intel Xeon)."]}}